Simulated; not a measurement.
{"formula": "YSc2N", "space_group": "R-3m", "property": "optical response and colour of a metal", "method": {"name": "r²SCAN", "program": "dft", "known_error": "In our tests on 21 metals, its reflectance near 633 nm missed the measured one by 4 percentage points in the median, but by 19 to 28 in copper, TiN and AuAl₂, and in an earlier test by 38 in VN."}, "notes": ["The spectrum is that of independent particles, without local fields or spin–orbit coupling. The free electrons' damping isn't calculated, but taken as 0.1 eV. The transitions between bands are smeared by 0.1 eV, and their lifetimes, which would smooth peaks and dips, are left out.", "A reflectance is a flat surface's at normal incidence, and the colour is that of its mirror reflection in daylight. They and ε are means over polarisations. The film is free-standing and has that mean ε, and the sunlight is AM1.5G. The sphere is far smaller than the wavelength, and a value for a range is a mean over photon energy. The dip is the lowest clear local minimum from 390 to 750 nm, and its place is only rough.", "These are the figures of the magnetic order that is given, and can change much with that order. The plasma energy and colour can be far off if the moments are false.", "The lowest plasmon is taken as the first energy at which ε₁ rises through zero with an ε₂ under 2, or under 5 if that zero is sharp. The strongest peak of energy loss can lie far higher.", "The remaining notes are on the crystal's structure and ground state.", "r²SCAN can give a metal moments that are too large, or that the real one lacks, and can choose the wrong order."], "values": {"unscreened_plasma_energy_of_free_electrons_eV": 2.26, "least_unscreened_plasma_energy_over_polarisations_eV": 1.42, "polarisation_of_plasmon_and_onset": "across c", "interband_onset_eV": null, "reflectance_percent": {"450 nm": 36, "550 nm": 40, "633 nm": 50, "650 nm": 51}, "permittivity_at_633_nm": {"ε1": -3.4, "ε2": 11}, "dip_in_reflectance": {"wavelength_nm": 500, "reflectance_percent": 34}, "interband_ε2": {"0.5 eV": 55, "0.75 eV": 36, "1 eV": 32, "1.25 eV": 24, "1.5 eV": 14, "2 eV": 9.8, "3 eV": 8.6, "5 eV": 6.3}, "plasmonic_quality_−ε1/ε2_at_633_nm": 0.32, "colour_CIELAB": {"L*": 70, "a*": 7, "b*": 7, "C*": 10}, "sunlight_absorbed_by_an_opaque_piece_percent": 49, "daylight_through_a_10_nm_film_percent": 46, "absorption_of_a_small_sphere_in_water_um2_per_um3": {"400 to 700 nm": 25, "700 to 1350 nm": 8.0}, "mean_interband_ε2_from_800_to_2500_nm": 30}, "structure": {"cell": {"a": 3.287, "c": 25.457}, "sites": [["Y", "3a", 0, 0, 0], ["Sc", "6c", 0, 0, 0.2142], ["N", "3b", 0, 0, 0.5]], "relaxed_in": "r²SCAN", "starting_structure": "a calculated one from the Alexandria database"}, "ground_state": {"method": "r²SCAN", "program": "dft", "energy_above_hull_meV_per_atom": 127, "magnetic_order": "antiferromagnetic"}, "notes_on_the_results": {"notes": ["The free electrons' plasma energy is 2.26 eV (2.6 across c and 1.4 along c). The plasmon is given for light polarised across c, where the crystal conducts best. That polarisation's ε₁ first rises through zero at 0.90 eV, but with an ε₂ of 33 that is too damped to count as a plasmon. The lowest zero that is sharp, or has little loss, is the plasmon at 7.10 eV. By axis, the lowest plasmons are: 7.10 eV (a zero at 0.90 eV is too damped) across c and 6.58 eV (a zero at 0.94 eV is too damped) along c.", "Up to 8 eV, the mean ε₂ of the transitions between bands has local peaks of 6.5 at 5.1 eV and 6.2 at 6.1 eV. For light polarised across c, the ε₂ of the transitions between bands is already over 1 at 0.3 eV, the lowest energy that is looked at, so no onset is given. A clear window, in which it stays under 1 just above the plasmon, is looked for only where the plasmon lies under 5 eV.", "At 633 nm, by axis, ε is −4.3 + 12i across c and −1.5 + 7.6i along c. Depending on the polarisation, it reflects 54% across c and 43% along c, a contrast of 11 points.", "Between 0.5 and 5 eV, a small sphere of it in water absorbs with its most prominent peak at 4.48 eV, where its cross-section for each volume is 54 μm² per μm³ and ε is 0.46 + 5.5i for the polarisation that absorbs most. The sphere's plasmon needs ε₁ near −3.5 and a small ε₂.", "From 0.3 eV, the lowest energy that is looked at, to 0.87 eV, ε₁ is negative for one polarisation and positive for another, and that is the widest of several such stretches. But to count as hyperbolic it has to be larger in size than ε₂ in both, and no such range is 0.05 eV wide. Within that stretch it comes nearest at 0.72 eV, where ε is −11 + 41i across c and 8.4 + 35i along c."]}, "run_times": {"this_property": ["r²SCAN single point with independent-particle optics (8 atoms, 1,600 k-points, 77 empty bands, spin-polarised): 30 min on 16 vCPUs (AMD EPYC)."]}}